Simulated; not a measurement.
{"formula": "BaSn3Te4", "space_group": "Cmmm", "property": "large polarons", "method": {"name": "r²SCAN+rVV10, by Fröhlich's model and Feynman's solution of it, from the band masses, the Born charges and the vibrations at Γ, with the response to a field in r²SCAN", "program": "dft", "known_error": "In our tests on six simple semiconductors and halides, the electrons' coupling lay within 20% of the value that follows from measurements in five (listed by Devreese, arXiv:cond-mat/0004497) and was half of it in CuCl (whose measured phonon we took from memory), and holes, edges of d or f bands and compounds of Pb, Bi or Po weren't tested."}, "notes": ["Spin–orbit coupling is left out. Where an edge is made of the levels of Sn or Te, other than s levels, it can change that carrier's mass severalfold, and the other values change with the mass.", "Masses are in electron masses, at the polar phonons' energy from each band edge, and α is the Fröhlich coupling. The model leaves out short-range forces, which can trap a carrier whatever its α.", "Here k is in the reciprocal vectors of the cell that is given.", "The remaining notes are on the crystal's structure and ground state.", "The ground state's two gaps alone don't show whether spin–orbit coupling has inverted the bands.", "With spin–orbit coupling a gap in r²SCAN+rVV10 is usually too narrow, unless the bands are inverted, so it needn't be nearer the real one than the gap without."], "caution": "Some of these results are doubtful; see the notes after them.", "structure": {"cell": {"a": 9.276, "b": 13.056, "c": 4.595}, "sites": [["Ba", "2a", 0, 0, 0], ["Sn", "2b", 0.5, 0, 0], ["Sn", "4f", 0.25, 0.25, 0.5], ["Te", "4h", 0.2671, 0, 0.5], ["Te", "4i", 0, 0.2589, 0]], "relaxed_in": "r²SCAN+rVV10", "starting_structure": "a calculated one from the Alexandria database"}, "values": {"electron_frohlich_coupling": null, "electron_polaron_binding_meV": null, "electron_polaron_mass_m_e": null, "hole_frohlich_coupling": null, "hole_polaron_binding_meV": null, "hole_polaron_mass_m_e": null, "mean_longitudinal_polar_phonon_meV": null}, "ground_state": {"method": "r²SCAN+rVV10", "program": "dft", "energy_above_hull_meV_per_atom": 63, "magnetic_order": "none"}, "notes_on_the_results": {"notes": ["A vibration at Γ is imaginary, at 65i cm⁻¹, so the crystal would distort. That vibration's kinetic energy is 57% Sn and 43% Te.", "ε∞ is 22.27. What follows is for the undistorted crystal, and leaves out any vibration that stays imaginary with the long wave's own field. By the others, 1/ε∞ − 1/ε₀, as a mean over directions, is 0.0765, which is over 1/ε∞, as it can be only in an unstable crystal. The longitudinal polar modes that screen most lie between 6 and 17 meV. Of all this, only ε∞ counts as a value.", "Electrons, at the zone-boundary point k = (0, 1, 0.5): the conductivity mass is 0.12, and α uses ⟨√m⟩² = 0.14. Summed over the polar modes, α is 1.13, and with a mean phonon of 9 meV the length √(ħ/2mω) is 53.4 Å. The polaron is bound by 10.8 meV, and its mass is 0.15. With the band's anisotropy, the coupling is taken to add to the polaron's mass as α = 1.33 would in a round band. By direction and band, the masses run from about 0.084 to 0.54 or more, so one mass stands for them only roughly. Another valley at Γ, 0.06 eV further from the gap, is left out. None of these numbers for the electrons counts as a value, since the crystal would distort.", "Holes, at Γ: the conductivity mass is 0.066, and α uses ⟨√m⟩² = 0.068. Summed over the polar modes, α is 0.77, and with a mean phonon of 10 meV the length √(ħ/2mω) is 76.2 Å. The polaron is bound by 7.5 meV, and its mass is 0.076. Another valley at the zone-boundary point k = (0, 1, 0.5), 0.06 eV further from the gap, is left out. None of these numbers for the holes counts as a value, since the crystal would distort.", "With so narrow a calculated gap, ε∞ and a light band's mass can be far off, and the polarons' values with them.", "The remaining notes are on the crystal's structure and ground state.", "In r²SCAN+rVV10, a gap as narrow as this crystal's is often half the real one, or less."]}, "run_times": {"this_property": ["r²SCAN+rVV10 finite-difference Γ-point phonons with their ground state (8 atoms, 128 k-points): 1.9 min on 16 vCPUs (Intel Xeon).", "r²SCAN DFPT permittivity and Born charges with their ground state (8 atoms, 128 k-points, 686-point k-mesh for the density and further k-points of its own for the field's response): 5.6 min on 16 vCPUs (AMD EPYC).", "r²SCAN+rVV10 single point with band energies, 2 runs (8 atoms, 105 k-points, bands at 56 k-points): 9 to 13 s each on 16 vCPUs (Intel Xeon).", "r²SCAN+rVV10 single point with band energies, 4 runs (8 atoms, 105 k-points, bands at 4 k-points): 14 to 18 s each on 4 vCPUs (Intel Xeon), summing to 64 s.", "Together these used 2.2 vCPU-hours."]}}